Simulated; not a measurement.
{"formula": "Cu8P", "space_group": "I4/mmm", "property": "relaxed structure and formation energy", "method": {"name": "r²SCAN", "program": "dft", "known_error": "On alloys and other crystals with few anions or none in our tests, it missed measured formation enthalpies by 0.05 eV per atom and volumes by 1.5% on average. Its competing phases and elements may have used any of our builds. Put on one zero, their energies agreed within 0.13 meV per atom in nine of ten, but about one magnetic run in fifty ended in another state."}, "notes": ["A learned potential took the relaxation's first steps, and DFT finished it. No distortion of lower symmetry was looked for, except any that an order of spins or orbitals brings, so the crystal may be unstable against one.", "The hull is built from a list of measured and predicted phases of these elements, in the same method. Most of those were relaxed by a learned potential and then loosely by DFT, which in a few left the potential's cell as it was.", "In our tests the cohesive energies of 22 transition metals missed by 0.4 eV per atom on average, and a compound carries its elements' errors in proportion.", "The states at the Fermi level are averaged over about 0.1 eV.", "A label such as Cu1 counts that element's sites, in the structure's order.", "The formation energy is relative to fcc Cu and black P (measured enthalpies usually start from red P or else from white P, which lies higher).", "Our list of phases has no other structure of this formula, so none was compared."], "values": {"formation_energy_eV_per_atom": 0.005, "energy_above_hull_meV_per_atom": 46, "cohesive_energy_eV_per_atom": 3.83, "band_gap_eV": 0.0, "states_at_fermi_level_per_eV_per_atom": 0.31, "unenhanced_sommerfeld_coefficient_mJ_per_K2_per_mol_of_atoms": 0.72, "density_g_per_cm3": 8.6, "volume_Å3_per_atom": 11.57, "magnetic_order": "none", "dimensions_of_bonding": 3, "is_polar": false, "nearest_neighbours_Å": {"Cu–Cu": 2.52, "Cu–P": 2.53}, "neighbours": {"Cu1": "10 Cu (2 at 2.52, 6 at 2.54 and 2 at 2.55 Å) and 2 P at 2.53 Å", "Cu2": "1 P at 2.53 Å and 11 Cu at 2.54 Å", "P": "12 Cu at 2.53 Å [PCu₁₂ cuboctahedron]"}, "lowest_mixture_of_other_formulas": [{"formula": "Cu", "share_of_atoms": 0.667}, {"formula": "Cu2P", "space_group": "Fm-3m", "share_of_atoms": 0.333, "formation_energy_eV_per_atom": -0.123, "structure_is_from": "Alexandria"}], "energy_above_that_mixture_meV_per_atom": 46}, "structure": {"cell": {"a": 7.608, "c": 3.597}, "sites": [["Cu", "8h", 0.3342, 0.3342, 0], ["Cu", "8i", 0.333, 0, 0], ["P", "2a", 0, 0, 0]], "relaxed_in": "r²SCAN", "before_relaxation": {"source": "a calculated one from the Alexandria database", "space_group": "I4/mmm", "cell": {"a": 7.704, "c": 3.639}, "sites": [["Cu", "8h", 0.3344, 0.3344, 0], ["Cu", "8i", 0.3332, 0, 0], ["P", "2a", 0, 0, 0]]}}, "notes_on_the_results": {"notes": ["The relaxed crystal is itself among the listed phases, one from Alexandria.", "No lower state came from starting with parallel spins."]}, "run_times": {"relaxation_and_ground_state": ["The learned potential PET-MAD, first guess at the structure, which DFT may not use (9 atoms): 15 s on 4 vCPUs (AMD EPYC).", "r²SCAN single point, 5 runs (9 atoms): from 11 s (81 k-points, spin-polarised) to 31 s (320 k-points, spin-polarised, light settings) on 4 vCPUs (Intel Xeon), summing to 1.9 min.", "r²SCAN relaxation (9 atoms, 375 k-points, 7 steps): 51 s on 4 vCPUs (Intel Xeon).", "r²SCAN relaxation (9 atoms, 1,029 k-points, 9 steps): 20 s on 16 vCPUs (Intel Xeon).", "r²SCAN single point with band energies (9 atoms, 375 k-points, bands at 229 k-points): 8 s on 16 vCPUs (Intel Xeon).", "Together these used 19 vCPU-minutes."]}}